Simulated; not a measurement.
{"formula": "BaAgZnF6", "space_group": "C2", "property": "band gap and magnetic moments under pressure", "method": {"name": "r²SCAN, from cells of slightly less and more volume with the shape and atoms relaxed, at 0 K", "program": "our DFT code", "known_error": "In our tests of r²SCAN on nine mostly stiff crystals without moments, the gap's dE/d ln V was on average 1.0 eV from the measured one and its dE/dP 7 meV per GPa, though a soft crystal's error per GPa can be many times that, and those tests say nothing of a magnet's slopes."}, "notes": ["The remaining notes are on the crystal's structure and ground state.", "r²SCAN can choose the wrong magnetic order, or give one to a crystal that really has none."], "caution": "The crystal's structure or ground state is in some doubt; see the notes after the results.", "structure": {"cell": {"a": 5.8, "b": 9.417, "c": 5.54, "beta": 92.41}, "sites": [["Ag", "2a", 0, 0, 0], ["Ba", "2b", 0, 0.3284, 0.5], ["Zn", "2a", 0, 0.6594, 0], ["F", "4c", 0.134, 0.827, 0.203], ["F", "4c", 0.1505, 0.5286, 0.2335], ["F", "4c", 0.197, 0.1571, 0.1901]], "relaxed_in": "r²SCAN", "starting_structure": "a calculated one from the Alexandria database"}, "values": {"gap_slope_with_pressure_meV_per_GPa": -29.8, "gap_slope_with_log_volume_eV": 1.63, "least_direct_gap_slope_with_log_volume_eV": 1.54, "log_moment_slope_with_log_volume": 0.05, "hydrostatic_bulk_modulus_GPa": 54.7}, "ground_state": {"method": "r²SCAN", "program": "our DFT code", "energy_above_hull_meV_per_atom": 60, "band_gap_eV": 1.09, "magnetic_order": "ferromagnetic", "kind_of_order_is_decided_in_this_method": false}, "repeats": [{"of": "a calculation under pressure", "report": ["This is VASP's calculation of the response to pressure, in r²SCAN, after the crystal was relaxed again.", "Under pressure: with 2% less and more volume (steps of 0.02 in ln V), and the shape and atoms relaxed, in the same magnetic order, the pressure changes by +1.12 and −1.05 GPa, which is a bulk modulus of 54.2 GPa.", "The r²SCAN gap changes by −30 meV when squeezed and by +33 meV when stretched, so dE/d ln V is 1.59 eV and dE/dP is −29.3 meV per GPa.", "The least direct gap changes by −28 meV when squeezed and by +32 meV when stretched, so its dE/d ln V is 1.49 eV and its dE/dP is −27.5 meV per GPa.", "The integral of the spin density's size, which is 0.13 μB per atom, changes by −0.09% when squeezed and by +0.09% when stretched, so d ln m/d ln V is 0.05. The net moment doesn't change.", "To allow for noise, this repeat takes a kink 1.5 times as large as a first run would. It may leave a strained cell's shape less fully relaxed, and doesn't refine its search for the band edges."], "run_times": {"this_calculation": ["The learned potential PET-OMat, finite-difference Hessian to precondition DFT's relaxation, 4 runs (9 atoms): 9 to 13 s each on 4 vCPUs (AMD EPYC), summing to 41 s."]}}], "notes_on_the_results": {"notes": ["With 2% less and more volume (steps of 0.02 in ln V), and the shape and atoms relaxed, in the same magnetic order, the pressure changes by +1.14 and −1.05 GPa, which is a bulk modulus of 54.7 GPa. Each 1% of volume changes a by 0.28%, b by 0.19% and c by 0.53%, and the angles too.", "The r²SCAN gap changes by −31 meV when squeezed and by +34 meV when stretched, so dE/d ln V is 1.63 eV and dE/dP is −29.8 meV per GPa.", "The least direct gap changes by −29 meV when squeezed and by +33 meV when stretched, so its dE/d ln V is 1.54 eV and its dE/dP is −28.1 meV per GPa.", "The integral of the spin density's size, which is 0.12 μB per atom, changes by −0.10% when squeezed and by +0.11% when stretched, so d ln m/d ln V is 0.05. The net moment doesn't change.", "The remaining notes are on the crystal's structure and ground state.", "The magnetic order is undecided, since the lowest states are too close to rank with confidence.", "The gap depends on the order: in r²SCAN and on the same k-points, another state, with opposed spins and no net moment, has a gap that is 0.05 eV wider.", "Without a U, the gap in r²SCAN of a compound with moments on an open d shell can be several times too narrow."]}, "run_times": {"this_property": ["Our DFT code, r²SCAN relaxation in a fixed cell, 9 runs (9 atoms, 256 k-points, spin-polarised): from 17 s (1 step) to 37 s (5 steps) on 16 vCPUs (AMD EPYC), summing to 4.2 min.", "Our DFT code, r²SCAN single point with band energies, 3 runs (9 atoms, 256 k-points, bands at 70 k-points, spin-polarised): 15 to 23 s each on 16 vCPUs (AMD EPYC), summing to 57 s.", "Together these used 82 vCPU-minutes."]}}